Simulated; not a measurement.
{"material": "amorphous Hf₉₃Ti₇ oxide", "family": "amorphous high-κ oxides", "design": {"base": "Hf", "second": "Ti", "second_percent": 7, "third": null, "third_percent": 0, "fourth": null, "fourth_percent": 0, "nitrogen": 0}, "nominal_atomic_percent": {"Hf": 31.0, "O": 66.67, "Ti": 2.33}, "method": "One cell of this glass, which learned potentials quenched from the melt and DFT then relaxed. One cell's values scatter about the glass's. Springs kept the hot anions from pairing. So fast a quench leaves more disorder than a real glass has, and the composition may really crystallise or unmix. VASP then calculated the cells in r²SCAN+rVV10 at one k-point, without spin. A cell counts as relaxed if no force is over 0.15 eV/Å. A learned potential proposes how the ions follow a strain or a field, and directions in which it slides are pinned. That can leave one cell's modulus a fifth too high. The moduli are Voigt's averages, an upper bound. Neighbours are counted within 1.32 times the cation's usual distance to its three nearest anions, and their means are over the cations. The mean bond length averages each kind of bond's median. The formation energy is from the elements' crystals and molecules, whose runs had their own cutoff and k-meshes, with no correction. The electrons' responses are plain r²SCAN's. The spectrum is of independent electrons on a finer mesh, with the empty bands raised by HSE06's shift. Tauc's line is fitted where α is 30,000 to 200,000 per cm, and no gap is given where it ends well below the cells' lowest transitions. The index is at 633 nm, from ε∞ in a finite field, with that spectrum's dispersion.", "check_against_measurements": {"summary": "Against measurements on dense films and bulk glasses of oxides and oxynitrides, this method's mean error, and its root-mean-square error in a change, were: density 1% low and 5% (45 cases); Young's modulus 18% low and 21% (29 cases); index 1% high and 3% (34 cases); dielectric constant κ 3% low and 37% (76 cases); Tauc gap 13% low and 23% (31 cases, and 1 with no value). Over amorphous materials of all sorts, they were 1% high and 2% for 50 bond lengths, and 1% high and 13% for 53 coordination numbers. No formation energy or thermal conductivity was compared.", "properties": {"density": {"bar": "met", "least_change_taken_as_resolved": "12%"}, "Young's modulus": {"bar": "missed, with an error in a change of 21% (23% among films), against a bar of 11% and 64% for predicting no change", "least_change_taken_as_resolved": "26%"}, "refractive index": {"bar": "missed, with an error in a change of 4.1% among films, against a bar of 3.5% and 19% for predicting no change", "least_change_taken_as_resolved": "7%"}, "dielectric constant κ": {"bar": "missed, with an error in a change of 37% (45% among films), against a bar of 15% and 90% for predicting no change", "least_change_taken_as_resolved": "57%"}, "Tauc gap": {"bar": "missed, with an error in a change of 23%, against a bar of 9% and 39% for predicting no change", "least_change_taken_as_resolved": "26%"}, "mean bond length": {"bar": "missed, with an error in a change of 2.7% among films, against a bar of 2% and 22% for predicting no change", "least_change_taken_as_resolved": "4%"}, "mean coordination number": {"bar": "missed, with an error in a change of 13% (15% among films), against a bar of 10% and 69% for predicting no change", "least_change_taken_as_resolved": "17%"}}}, "atoms_in_the_cell": {"Hf": 31, "O": 68, "Ti": 3}, "density_g_per_cm3": 8.997, "youngs_modulus_gpa": 126.442, "mean_coordination": 6.412, "mean_bond_length_angstrom": 2.09, "formation_energy_ev_per_atom": -3.676, "static_dielectric_constant": 20.789, "refractive_index": 2.117, "tauc_gap_ev": 4.293, "bulk_modulus_gpa": 116.724, "shear_modulus_gpa": 47.914, "electronic_dielectric_constant": 4.346, "hse06_gap_between_levels_at_gamma_ev": 4.802, "failures": [], "structure_from_the_learned_potential": {"cubic_cell_side_angstrom": 10.789, "positions_angstrom": {"Hf": [[0.401, 0.57, 0.173], [5.243, 1.405, 4.726], [3.587, 1.135, 1.805], [0.736, 4.441, 5.317], [8.224, 3.66, 4.858], [3.448, 3.431, 6.777], [2.328, 9.24, 7.842], [6.525, 4.032, 7.663], [5.411, 9.717, 7.648], [7.446, 1.076, 2.558], [5.637, 6.348, 5.495], [8.912, 7.435, 4.735], [2.377, 0.125, 5.204], [10.662, 6.03, 2.573], [4.401, 8.726, 10.708], [6.939, 5.136, 2.441], [10.166, 3.216, 7.91], [10.695, 9.889, 3.18], [10.214, 5.712, 10.124], [2.355, 7.382, 4.652], [0.37, 2.154, 2.996], [8.616, 3.239, 0.511], [6.467, 8.682, 2.766], [7.43, 10.457, 10.28], [7.924, 10.702, 5.759], [10.523, 10.764, 7.982], [5.031, 4.57, 10.72], [0.22, 6.992, 7.251], [2.933, 4.626, 2.654], [2.235, 3.26, 9.955], [7.491, 7.336, 8.002]], "O": [[1.291, 0.453, 2.092], [5.894, 0.2, 6.201], [6.252, 0.581, 8.896], [8.952, 3.91, 9.432], [7.608, 1.497, 0.504], [10.458, 2.349, 0.986], [2.51, 4.497, 0.729], [6.933, 4.425, 0.555], [7.529, 9.378, 7.305], [4.598, 6.589, 10.543], [9.519, 5.006, 1.149], [0.382, 6.485, 5.021], [9.294, 10.555, 9.681], [6.298, 8.801, 9.569], [5.796, 3.096, 9.259], [6.698, 10.443, 3.887], [2.73, 4.638, 4.971], [7.3, 5.767, 6.662], [3.506, 7.962, 8.903], [4.643, 5.189, 6.897], [4.27, 7.16, 4.359], [2.515, 8.706, 0.636], [10.134, 3.04, 4.787], [8.935, 5.495, 3.895], [0.628, 4.289, 9.321], [6.949, 7.772, 4.682], [10.669, 9.511, 1.06], [4.776, 0.094, 0.4], [10.06, 7.887, 3.093], [7.438, 1.798, 4.683], [0.717, 4.242, 3.156], [7.335, 7.005, 2.157], [3.388, 1.874, 5.499], [2.538, 2.619, 2.784], [3.395, 2.244, 8.494], [4.261, 2.644, 0.308], [0.194, 1.713, 9.065], [2.228, 1.398, 0.046], [3.619, 9.576, 6.334], [1.95, 6.423, 2.895], [4.853, 8.522, 1.822], [1.6, 9.158, 4.219], [2.181, 7.289, 6.718], [5.466, 2.915, 6.314], [9.471, 0.753, 2.824], [0.732, 7.148, 9.187], [5.475, 7.627, 7.225], [1.354, 3.272, 6.862], [6.175, 5.694, 8.944], [7.417, 9.942, 1.474], [3.496, 4.737, 9.038], [0.321, 6.817, 0.792], [0.288, 8.992, 7.223], [8.054, 3.235, 2.637], [9.123, 7.459, 6.683], [4.898, 4.918, 2.079], [3.804, 0.201, 3.676], [1.083, 9.904, 9.529], [9.215, 9.526, 4.736], [10.379, 5.045, 6.983], [5.481, 1.837, 2.72], [8.845, 6.854, 9.33], [6.414, 4.761, 4.388], [0.648, 0.754, 4.46], [8.28, 3.349, 6.888], [9.281, 0.957, 6.833], [3.919, 10.37, 8.891], [1.597, 0.278, 7.099]], "Ti": [[4.386, 6.365, 8.583], [4.699, 1.387, 9.615], [0.946, 8.396, 10.775]]}}, "structure_relaxed_by_dft": {"cubic_cell_side_angstrom": 10.768, "positions_angstrom": {"Hf": [[0.386, 0.581, 0.183], [5.241, 1.409, 4.727], [3.566, 1.128, 1.829], [0.75, 4.424, 5.307], [8.19, 3.702, 4.935], [3.439, 3.418, 6.773], [2.231, 9.138, 7.858], [6.53, 3.984, 7.696], [5.345, 9.646, 7.65], [7.43, 1.13, 2.564], [5.585, 6.297, 5.464], [8.742, 7.444, 4.49], [2.361, 0.107, 5.228], [10.695, 6.011, 2.574], [4.415, 8.707, 10.676], [7.026, 5.17, 2.438], [10.17, 3.193, 7.891], [10.663, 9.892, 3.168], [10.301, 5.693, 10.087], [2.298, 7.384, 4.683], [0.373, 2.17, 2.992], [8.61, 3.265, 0.507], [6.359, 8.757, 2.85], [7.369, 10.461, 10.31], [7.857, 10.661, 5.754], [10.433, 10.727, 8.006], [5.035, 4.539, 10.747], [0.044, 6.972, 7.24], [2.987, 4.647, 2.688], [2.271, 3.239, 9.983], [7.514, 7.281, 7.846]], "O": [[1.287, 0.468, 2.087], [5.839, 0.177, 6.221], [6.217, 0.563, 8.876], [9.002, 3.942, 9.426], [7.57, 1.538, 0.509], [10.465, 2.4, 0.974], [2.544, 4.502, 0.763], [6.975, 4.531, 0.533], [7.509, 9.334, 7.301], [4.609, 6.565, 10.501], [9.503, 5.049, 1.133], [0.392, 6.433, 4.986], [9.241, 10.562, 9.726], [6.291, 8.793, 9.579], [5.823, 3.085, 9.307], [6.593, 10.513, 3.909], [2.759, 4.592, 4.975], [7.297, 5.631, 6.551], [3.636, 7.99, 8.804], [4.617, 5.176, 6.91], [4.196, 7.058, 4.334], [2.528, 8.743, 0.595], [10.087, 3.056, 4.779], [8.931, 5.455, 3.848], [0.699, 4.293, 9.291], [6.783, 7.873, 4.78], [10.644, 9.5, 1.064], [4.804, 0.075, 0.421], [10.124, 7.874, 3.054], [7.426, 1.826, 4.691], [0.755, 4.229, 3.163], [7.468, 7.119, 2.462], [3.388, 1.838, 5.537], [2.563, 2.628, 2.782], [3.403, 2.238, 8.489], [4.239, 2.627, 0.319], [0.179, 1.703, 9.062], [2.242, 1.363, 0.043], [3.556, 9.481, 6.336], [1.973, 6.415, 2.902], [4.847, 8.4, 1.801], [1.563, 9.159, 4.228], [2.049, 7.27, 6.735], [5.48, 2.929, 6.301], [9.458, 0.799, 2.769], [0.849, 7.192, 9.157], [5.505, 7.559, 7.19], [1.356, 3.258, 6.87], [6.253, 5.711, 8.887], [7.353, 9.955, 1.531], [3.554, 4.695, 9.066], [0.393, 6.789, 0.785], [0.123, 8.953, 7.255], [8.031, 3.262, 2.616], [9.012, 7.403, 6.427], [4.95, 4.917, 2.074], [3.789, 0.183, 3.68], [1.042, 9.896, 9.514], [9.072, 9.532, 4.579], [10.331, 4.993, 6.931], [5.448, 1.863, 2.719], [9.106, 6.785, 8.941], [6.396, 4.768, 4.323], [0.65, 0.775, 4.453], [8.269, 3.27, 6.946], [9.242, 0.913, 6.787], [3.876, 10.358, 8.891], [1.538, 0.188, 7.095]], "Ti": [[4.438, 6.333, 8.581], [4.668, 1.344, 9.607], [0.949, 8.386, 10.759]]}}, "run_times": ["melt and quench on the learned potential PET-MAD-S 1.6, 4 runs (99 atoms): 3,669 to 5,099 s each on 4 vCPUs (AMD EPYC, Intel Xeon).", "r²SCAN+rVV10 relaxation in VASP, 6 runs (99 to 102 atoms): 439 to 1,669 s each on 16 vCPUs (AMD EPYC, Intel Xeon).", "r²SCAN response to a field in VASP, 4 runs (99 to 102 atoms): 797 to 1,464 s each on 16 vCPUs (AMD EPYC, Intel Xeon).", "r²SCAN+rVV10 force constants in VASP, 4 runs (99 to 102 atoms): 666 to 1,767 s each on 16 vCPUs (AMD EPYC, Intel Xeon).", "r²SCAN+rVV10 elastic constants in VASP, 6 runs (99 to 102 atoms): 1,008 to 3,268 s each on 16 vCPUs (AMD EPYC, Intel Xeon).", "HSE06 levels in VASP, 4 runs (99 to 102 atoms): 192 to 284 s each on 16 vCPUs (AMD EPYC, Intel Xeon).", "r²SCAN optical spectrum in VASP, 4 runs (99 to 102 atoms): 892 to 1,186 s each on 16 vCPUs (AMD EPYC).", "melt and quench on the learned potential PET-MAD-S 1.6 (with VASP's single points, to correct its pressure), 2 runs (102 atoms): 5,356 to 7,250 s each on 4 vCPUs (AMD EPYC)."]}